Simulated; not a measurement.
{"formula": "Cs2PdF6", "space_group": "Fm-3m", "property": "effective masses", "method": {"name": "r²SCAN without spin–orbit coupling or phonons, as the bare bands' conductivity masses, averaged over each edge's carriers at 300 K", "program": "The DFT code and BoltzTraP2 26.3.1"}, "notes": ["The distance to the next band is the least at one k-point, among the states within 0.1 eV of the edge.", "Spin–orbit coupling splits a degenerate valence top, and in our tests on nine cubic crystals made the holes' density-of-states mass 1.8 times lighter.", "The remaining notes are on the crystal's structure and ground state.", "In our tests on compounds of Rh, Ir, Pd, Pt or Au with oxygen or a halogen, the gap in r²SCAN was typically 30 to 50% narrower than HSE06's, which may itself be too wide."], "caution": "Some of these results are doubtful; see the notes after them.", "values": {"electron_mass_mₑ": 5.3, "electron_density_of_states_mass_mₑ": 8.4, "effective_density_of_conduction_states_at_300_K_per_cm3": 6.1e+20, "conduction_bottom_at": "X", "distance_to_the_next_conduction_band_eV": 0.09, "hole_mass_mₑ": 19, "hole_density_of_states_mass_mₑ": 24, "effective_density_of_valence_states_at_300_K_per_cm3": 3e+21, "valence_top_at": "Γ", "distance_to_the_next_valence_band_eV": 0.0}, "structure": {"cell": {"a": 9.012}, "sites": [["Cs", "8c", 0.25, 0.25, 0.25], ["Pd", "4a", 0, 0, 0], ["F", "24e", 0.213, 0, 0]], "relaxed_in": "r²SCAN", "starting_structure": "a measured one from the Crystallography Open Database"}, "ground_state": {"method": "r²SCAN", "program": "dft", "energy_above_hull_meV_per_atom": 0, "magnetic_order": "none"}, "notes_on_the_results": {"notes": ["Three bands meet at the valence top.", "The remaining notes are on the crystal's structure and ground state.", "Only estimates put some other structures of this formula higher, so one may still be lower. They rest partly on a stored DFT result in the DFT code's r²SCAN+rVV10, shifted by a fit to the scale of the DFT code's r²SCAN, and partly on a structure that a learned potential relaxed, and DFT didn't."], "on_the_method": {"known_error": "We have no test on bands as narrow as its electrons' and holes', whose masses depend strongly on the functional, and whose real carriers often hop as small polarons."}}, "run_times": {"this_property": ["r²SCAN single point with band energies, 2 runs (9 atoms, 4×4×4 k-mesh): 6 s (bands at 20 k-points) and 15 s (bands at 113 k-points) on 4 vCPUs (AMD EPYC).", "r²SCAN single point with band energies, 2 runs (9 atoms, 4×4×4 k-mesh, bands at 320 k-points): 8 to 11 s each on 16 vCPUs (AMD EPYC).", "BoltzTraP2, band interpolation and Boltzmann transport (9 atoms, 5 bands, 93 irreducible k-points): 7 s on 4 vCPUs (Intel Xeon).", "Together these used 6.9 vCPU-minutes."]}}